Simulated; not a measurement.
{"title": "First ligand exchange, on α-cristobalite SiO₂(101) with 4.9 single silanols per nm²: LaCp₃ binds at O–H and loses Cp as CpH", "sort": "first ligand exchange", "process": "Steps of this sort occur in a precursor's half-cycle of atomic layer deposition. These molecules and this surface are one of many combinations that were calculated for comparison, and need not be a working process.", "equation": "O–H* + LaCp₃ → O–La(C₅H₅)₂* + CpH", "notation": "A star marks what is bound to the surface. Cp is cyclopentadienyl.", "surface": "α-cristobalite SiO₂(101) with 4.9 single silanols per nm²", "molecules": ["LaCp₃, tris(cyclopentadienyl)lanthanum", "CpH, cyclopentadiene"], "series": [{"series": "on several surfaces: LaCp₃ binds at X–H and loses Cp as CpH", "what_changes": "the surface", "here": "α-cristobalite SiO₂(101) with 4.9 single silanols per nm²"}, {"series": "on α-cristobalite SiO₂(101) with 4.9 single silanols per nm²: M(C₅H₅)₃ binds at O–H and loses Cp as CpH", "what_changes": "the central atom M", "here": "La"}, {"series": "on α-cristobalite SiO₂(101) with 4.9 single silanols per nm²: LaL₃ binds at O–H and loses L as HL", "what_changes": "the ligand L", "here": "Cp"}], "method": {"slab": "The slab was cut from the bulk crystal, with two sheets of tetrahedra. Its lowest layers are held at the bulk's places, and their cut bonds are capped with H. Its top was annealed with the learned potential PET-MAD-S 1.6, and r²SCAN+rVV10 then chose among several forms. The cell has r²SCAN+rVV10's own lattice constants. For this record DFT relaxed all but the 40 held atoms of the slab's 112 (Si₃₂H₁₆O₆₄), in a periodic cell of 12.86 by 12.86 Å at 99° (1.63 nm²) that is 27.5 Å high. Any DFT that went into making the slab beforehand, as for its lattice constants, was done in our DFT code, another plane-wave PAW code.", "dft": "Plane-wave PAW DFT in VASP 6.6.1, with a cutoff of 500 eV, the Γ point alone, Gaussian smearing of 0.01 eV and a dipole correction. Each gas is one molecule in a box, at the same cutoff. The PAW datasets are VASP's C_GW_new, H_GW, La_GW, O_GW_new and Si, whose projectors are applied in real space on slabs. Structures were converged on r²SCAN+rVV10's own forces, to 0.03 eV/Å unless a doubt says otherwise, by our optimiser, in which a learned potential only chooses the next point. Each energy is then a single point from a fresh start, with its total moment held at a whole number. Where a closed shell on a slab had orbitals that polarise easily, or a narrow gap, a start with opposed moments was tried too, and a triplet if that won, if the gap was narrow or, in r²SCAN+rVV10, if one atom had filled and empty levels close together. A molecule with a small gap was tried at other total moments. Other methods began from r²SCAN+rVV10's moments, and on a slab kept an open shell's total. The lowest state is given, and that search can miss a lower one. The values in HSE06-D3(BJ), rev-vdW-DF2 and RPBE are such single points on r²SCAN+rVV10's structures, and not those methods' own minima or saddles. RPBE has no dispersion term, so can put a state that dispersion binds, as it does a large adsorbed molecule, far too high. Short launches in RPBE start each run, seed its spins, and print the charges of r²SCAN+rVV10's orbitals, which they then hold still. Their energies and forces, of which VASP can warn, aren't used.", "search": "Paths were searched with the potential PET-MAD (PET-MAD-S 1.6, learned from r²SCAN without spin), with D3(BJ) added. From 16 choices of reacting atoms it relaxed 214 poses with the bonds half made, tried to climb from 32 of them to saddles, and drove the bonds from 20 other starts, and found 45 paths, repeats included. The choices were of these sorts: at an OH bonded to one Si, with that group's own hydrogen; at an OH bonded to one Si, with the proton of a neighbour, an OH bonded to one Si; at an OH bonded to one Si, with that group's own hydrogen, from a start that also touches an OH bonded to one Si. A second learned potential made 188 further searches for saddles and relaxed 200 poses of the adsorbed gas. The path that is given began as the second potential's proposal. 10 of the lowest paths were then tried in DFT. The record gives one that runs downhill from the gas if there is one, and otherwise the lowest, preferring those without side reactions. Each saddle has a negative curvature in DFT, and was followed down on both sides. A lower path, or another reaction altogether, may exist. Any barrier between the gas and the path's start wasn't searched for in DFT.", "clusters": "A value “on a cluster” is the slab's in HSE06-D3(BJ), plus the named method's less HSE06-D3(BJ)'s on C15H19LaOSi, which is cut from each structure around the reacting atoms, with H on its 3 cut bonds. A gas is its own cluster. Those runs are PySCF's, all-electron and scalar-relativistic (X2C), with density fitting and no counterpoise correction. The functionals are in x2c-TZVPPall with added diffuse functions, and the VV10 and rVV10 terms are evaluated on densities that were converged without them. Whatever the cluster leaves out, such as most of a molecule's binding by dispersion, stays the hybrid's. As a test of the cut, the change from r²SCAN+rVV10 to HSE06-D3(BJ) in the barrier differs by 0.03 eV between cluster and slab, or 4% of that value. In six other cases, ωB97M-V's values on a cluster lay a mean 0.07 eV (6%) from its values on the whole slab in our DFT code, mostly binding more, and 0.19 eV (25%) for one adsorption.", "zero_point_terms": "They are harmonic, from the vibrations of 14 atoms at and around the reacting bonds, with all the others held. Each is for r²SCAN+rVV10's own states, and needn't suit a method whose value is between others. None is given for a value whose free molecule isn't wholly among those atoms. DFT's are from central differences of 0.03 Å, which soften the turning of an X–H, so that a free H₂'s or HF's reads up to about 200i cm⁻¹. "}, "known_errors": ["This sort of step missed our check against measurements. Against 4 measured apparent activation energies, of silanes with silica's OH and of water with Al–CH₃, with zero-point terms added, r²SCAN+rVV10 was off by 0.27 eV on average (31% of their mean size), and too low in 2. On the same structures the error was 0.26 eV (30%) in HSE06-D3(BJ), 0.28 eV (33%) in rev-vdW-DF2, 0.48 eV (56%) in RPBE. Of 5 differences over 0.3 eV between those cases, r²SCAN+rVV10 had the right sign in 3, and was off by 0.45 eV (55%) on average. One reference was measured in supercritical CO₂, and one is our slope through two measured rates. No barrier of a metal precursor, or on a nitride, was checked. As a rough test of energies, one molecule's ligand exchanges in r²SCAN+rVV10 released this share of a whole cycle's measured heat, which includes the film's condensation: 72% for Al₂O₃. These checks, and any counts of repeated searches, are from calculations in our DFT code, another code. On our DFT code's structures for 81 cases, VASP's barriers and energies differed from that code's by a mean 0.016 eV in r²SCAN+rVV10 (1.4% of their mean size), by 0.009 eV or less in HSE06-D3(BJ) and RPBE (under 1%), and by 0.031 eV in rev-vdW-DF2 (3%). In the 38 quickest of 64 cases that were repeated whole, r²SCAN+rVV10's values differed by a median 0.013 eV (1%). But three of those searches ended with another path or site, and had values up to fourfold, or 1.5 eV, apart.", "In 97 random steps of this kind, searched with one potential, a second search with twice the tries found a path more than 0.1 eV lower, or one with no barrier, in 16, where barriers averaged 0.9 eV. Three slower ones hadn't ended, and neither search can find a mechanism that wasn't among its routes.", "In our DFT code, a finer k-mesh moved barriers and reaction energies by under 0.01 eV on average (under 1%), and by 0.17 eV at most.", "Energies are electronic ones, extrapolated to no smearing, with no zero-point, thermal or entropy terms and no spin–orbit coupling. They hold for this slab and coverage, and the slab's size wasn't varied for this case."], "doubts": ["Some of these results are doubtful; see the notes after them."], "reacting_bonds": {"site_and_mechanism": "at an OH bonded to one Si, with that group's own hydrogen", "bonds_to_form": ["H109–C124", "La113–O105"], "bonds_to_break": ["O105–H109"], "bonds_free_to_break_or_stay": ["La113–C124", "La113–C125", "La113–C126", "La113–C127", "La113–C128"]}, "outcome": "One saddle was found on the path. The path's largest rise is from the path's start to the products apart.", "values": [{"quantity": "barrier", "definition": "The energy of the saddle less that of the path's start.", "eV": {"r²SCAN+rVV10": 0.72, "HSE06-D3(BJ)": 0.78, "rev-vdW-DF2": 0.63, "RPBE": 0.73, "ωB97M-V on a cluster": 0.93}, "agreement": "The slab's 3 methods with dispersion span 0.15 eV, or 21% of r²SCAN+rVV10's value.", "zero_point_term_to_add_eV": {"r²SCAN+rVV10": -0.14}}, {"quantity": "saddle's energy from the gas", "definition": "The energy of the saddle less that of the reactants apart. It's negative where the saddle lies below the gas's level.", "eV": {"r²SCAN+rVV10": -0.9, "HSE06-D3(BJ)": -0.88, "rev-vdW-DF2": -0.82, "RPBE": 0.7, "ωB97M-V on a cluster": -0.8}, "agreement": "The slab's 3 methods with dispersion agree on the sign, and span 0.08 eV, or 9% of r²SCAN+rVV10's value. RPBE, without dispersion, has the opposite sign to r²SCAN+rVV10."}, {"quantity": "reverse barrier", "definition": "The energy of the saddle less that of the path's end.", "eV": {"r²SCAN+rVV10": 0.44, "HSE06-D3(BJ)": 0.48, "rev-vdW-DF2": 0.42, "RPBE": 0.59, "ωB97M-V on a cluster": 0.64}, "agreement": "The slab's 3 methods with dispersion span 0.06 eV, or 14% of r²SCAN+rVV10's value.", "zero_point_term_to_add_eV": {"r²SCAN+rVV10": -0.12}}, {"quantity": "largest rise", "definition": "Each method's own largest rise from one state to a later one, between the reactants and the products, among the states that it calculated. In r²SCAN+rVV10 it's from the path's start to the products apart.", "eV": {"r²SCAN+rVV10": 1.32, "HSE06-D3(BJ)": 1.24, "rev-vdW-DF2": 1.18, "RPBE": 0.73, "ωB97M-V on a cluster": 1.34}, "agreement": "The slab's 3 methods with dispersion span 0.14 eV, or 11% of r²SCAN+rVV10's value.", "zero_point_term_to_add_eV": {"r²SCAN+rVV10": -0.04}}, {"quantity": "adsorption energy", "definition": "The energy of the path's start less that of the reactants apart. It's negative where the gas binds, before it reacts. Only places near the reacting sites were searched.", "eV": {"r²SCAN+rVV10": -1.61, "HSE06-D3(BJ)": -1.67, "rev-vdW-DF2": -1.46, "RPBE": -0.03, "ωB97M-V on a cluster": -1.73}, "agreement": "The slab's 3 methods with dispersion agree on the sign, and span 0.21 eV, or 13% of r²SCAN+rVV10's value."}, {"quantity": "reaction energy", "definition": "The energy of the products apart less that of the reactants apart. It's negative where the step releases energy. The surface after was relaxed from this path's end, and may not be in its lowest form.", "eV": {"r²SCAN+rVV10": -0.29, "HSE06-D3(BJ)": -0.42, "rev-vdW-DF2": -0.28, "RPBE": 0.24, "ωB97M-V on a cluster": -0.39}, "agreement": "The slab's 3 methods with dispersion agree on the sign, and span 0.14 eV, or 48% of r²SCAN+rVV10's value. RPBE, without dispersion, has the opposite sign to r²SCAN+rVV10."}, {"quantity": "reaction energy to the lowest product found", "definition": "The same equation's energy, to the lowest product of a separate search over sites and conformers, which a learned potential proposed and DFT relaxed. No path to that product was calculated. This case's series take this value. Its route or site, before it relaxed: at an OH bonded to one Si, with that group's own hydrogen, from a start that also touches an OH bonded to one Si. In it O98 is bonded to H102, Si74 and La113; O106 is bonded to Si82 and La113.", "eV": {"r²SCAN+rVV10": -1.01, "HSE06-D3(BJ)": -1.07, "rev-vdW-DF2": -0.93, "RPBE": -0.11}, "agreement": "The slab's 3 methods with dispersion agree on the sign, and span 0.14 eV, or 14% of r²SCAN+rVV10's value. RPBE, without dispersion, has the same sign as r²SCAN+rVV10."}, {"quantity": "reaction energy before anything leaves", "definition": "The energy of the path's end less that of the reactants apart.", "eV": {"r²SCAN+rVV10": -1.33, "HSE06-D3(BJ)": -1.37, "rev-vdW-DF2": -1.24, "RPBE": 0.11, "ωB97M-V on a cluster": -1.43}, "agreement": "The slab's 3 methods with dispersion agree on the sign, and span 0.13 eV, or 10% of r²SCAN+rVV10's value. RPBE, without dispersion, has the opposite sign to r²SCAN+rVV10."}, {"quantity": "desorption energy of what leaves", "definition": "The energy of the products apart less that of the path's end. It includes the surface's relaxation afterwards, and no barrier to it was searched for.", "eV": {"r²SCAN+rVV10": 1.05, "HSE06-D3(BJ)": 0.94, "rev-vdW-DF2": 0.96, "RPBE": 0.13, "ωB97M-V on a cluster": 1.04}, "agreement": "The slab's 3 methods with dispersion agree on the sign, and span 0.11 eV, or 10% of r²SCAN+rVV10's value. RPBE, without dispersion, has the same sign as r²SCAN+rVV10.", "zero_point_term_to_add_eV": {"r²SCAN+rVV10": -0.02}}], "rate_constants": {"about": "log₁₀ of rates in s⁻¹ over one saddle at one site, by harmonic transition-state theory. Each takes its method's energies, and r²SCAN+rVV10's quantum vibrations of the atoms that the zero-point terms cover, with those under 50 cm⁻¹ raised to that. The spread is that of the methods with dispersion. It isn't the whole error, since tunnelling, other paths, anharmonic motion and the other atoms' entropy are left out. None is given where a barrier is too low for the theory, or from a molecule that the method binds by under 3kT. They haven't been checked against measurements, and aren't rates of growth or etching.", "tables": [{"of": "From the path's start over the saddle. The molecule can desorb instead, so this doesn't rank gases by how readily they react. The products lie above this saddle, so the whole step can be far slower.", "rates": [{"celsius": 100, "log10_per_second": {"r²SCAN+rVV10": 4.5, "HSE06-D3(BJ)": 3.7, "rev-vdW-DF2": 5.7, "RPBE": null, "ωB97M-V on a cluster": 1.7}, "spread_in_decades": 4.0}, {"celsius": 200, "log10_per_second": {"r²SCAN+rVV10": 6.2, "HSE06-D3(BJ)": 5.5, "rev-vdW-DF2": 7.1, "RPBE": null, "ωB97M-V on a cluster": 3.9}, "spread_in_decades": 3.2}, {"celsius": 300, "log10_per_second": {"r²SCAN+rVV10": 7.3, "HSE06-D3(BJ)": 6.7, "rev-vdW-DF2": 8.0, "RPBE": null, "ωB97M-V on a cluster": 5.4}, "spread_in_decades": 2.6}, {"celsius": 400, "log10_per_second": {"r²SCAN+rVV10": 8.1, "HSE06-D3(BJ)": 7.6, "rev-vdW-DF2": 8.7, "RPBE": null, "ωB97M-V on a cluster": 6.5}, "spread_in_decades": 2.2}]}, {"of": "Backwards from the path's end over the saddle. The molecule can desorb instead, so this doesn't rank gases by how readily they react.", "rates": [{"celsius": 100, "log10_per_second": {"r²SCAN+rVV10": 7.6, "HSE06-D3(BJ)": 7.0, "rev-vdW-DF2": 7.9, "RPBE": 5.5, "ωB97M-V on a cluster": 4.9}, "spread_in_decades": 3.0}, {"celsius": 200, "log10_per_second": {"r²SCAN+rVV10": 8.5, "HSE06-D3(BJ)": 8.0, "rev-vdW-DF2": 8.7, "RPBE": null, "ωB97M-V on a cluster": 6.4}, "spread_in_decades": 2.3}, {"celsius": 300, "log10_per_second": {"r²SCAN+rVV10": 9.1, "HSE06-D3(BJ)": 8.7, "rev-vdW-DF2": 9.3, "RPBE": null, "ωB97M-V on a cluster": 7.4}, "spread_in_decades": 1.9}, {"celsius": 400, "log10_per_second": {"r²SCAN+rVV10": 9.5, "HSE06-D3(BJ)": 9.2, "rev-vdW-DF2": 9.7, "RPBE": null, "ωB97M-V on a cluster": 8.0}, "spread_in_decades": 1.7}]}]}, "notes": ["HSE06-D3(BJ)'s exact exchange is on VASP's coarser grid (PRECFOCK = Fast). "], "states": {"about": "All of these are r²SCAN+rVV10's, unless a key names another method. An atom's number is its place in the cell, and a bonded neighbour is any atom within about 1.3 times the sum of the covalent radii, which at a saddle can be a mere contact. Energies count from the surface before the step, with any arriving gas far away. An imaginary wavenumber is from DFT's curvature along a direction that the optimiser's model gave, so its size is roughly a lower limit. Stiff vibrations are the harmonic ones above 1300 cm⁻¹, of the atoms around the reacting bonds alone. A slab's gap and edges are those of the whole thin slab at its k-points, surface states and underside included, so they aren't the material's own. Where a molecule has no bound empty level, its LUMO is a state of its box. The dipole is the whole cell's, and is positive where its positive end is on top. Bader's charges are from VASP's smooth valence density, in basins that critic2 found, and in tests lay up to 0.23 e from those of our DFT code (about 6% of Si's, and 10% of H's). Bader's charges are left out where their basins were doubtful, and on a slab with covalent bonds between like atoms, where their signs can mislead. Hirshfeld's are on another scale, and are usually several times smaller. ", "in_order": [{"state": "the surface before the step", "is": "a minimum", "lengths_Å": {"O105–H109": 0.96}, "stiff_vibrations_per_cm": [3773], "bonded_neighbours_Å": {"O105": "H109 0.96, Si81 1.63", "H109": "O105 0.96"}, "bader_charges_e": {"O105": -1.49, "H109": 0.69}, "hirshfeld_charges_e": {"O105": -0.28, "H109": 0.17}, "gap_eV": {"r²SCAN+rVV10": 6.71, "HSE06-D3(BJ)": 7.75}, "band_edges_from_the_vacuum_eV": {"r²SCAN+rVV10": {"highest_filled": -8.31, "lowest_empty": -1.6}, "HSE06-D3(BJ)": {"highest_filled": -9.2, "lowest_empty": -1.44}}, "dipole_e_Å": -0.1}, {"state": "the arriving gas", "is": "a molecule of LaC₁₅H₁₅", "lengths_Å": {"La113–C124": 2.82, "La113–C125": 2.82, "La113–C126": 2.84, "La113–C127": 2.83, "La113–C128": 2.82}, "bonded_neighbours_Å": {"La113": "15 C at 2.81 to 2.85", "C124": "H129 1.08, C128 1.41, C125 1.42, La113 2.82", "C125": "H130 1.08, C126 1.41, C124 1.42, La113 2.82", "C126": "H131 1.08, C125 1.41, C127 1.41, La113 2.84", "C127": "H132 1.08, C126 1.41, C128 1.42, La113 2.83", "C128": "H133 1.08, C124 1.41, C127 1.42, La113 2.82"}, "homo_lumo_gap_eV": {"r²SCAN+rVV10": 3.19, "HSE06-D3(BJ)": 3.77}}, {"state": "the path's start", "is": "a minimum", "energy_eV": -1.61, "lengths_Å": {"H109–C124": 2.66, "La113–O105": 2.64, "O105–H109": 0.97, "La113–C124": 2.87, "La113–C125": 2.83, "La113–C126": 2.81, "La113–C127": 2.81, "La113–C128": 2.86}, "bonded_neighbours_Å": {"O105": "H109 0.97, Si81 1.64, La113 2.64", "H109": "O105 0.97", "La113": "O105 2.64, 15 C at 2.81 to 2.89", "C124": "H129 1.08, C128 1.41, C125 1.42, La113 2.87", "C125": "H130 1.08, C126 1.41, C124 1.42, La113 2.83", "C126": "H131 1.08, C125 1.41, C127 1.41, La113 2.81", "C127": "H132 1.08, C126 1.41, C128 1.41, La113 2.81", "C128": "H133 1.08, C124 1.41, C127 1.41, La113 2.86"}, "gap_eV": {"r²SCAN+rVV10": 3.67, "HSE06-D3(BJ)": 4.29}, "dipole_e_Å": -0.13}, {"state": "the saddle", "is": "a saddle", "energy_eV": -0.9, "lengths_Å": {"H109–C124": 1.34, "La113–O105": 2.41, "O105–H109": 1.3, "La113–C124": 2.98, "La113–C125": 2.98, "La113–C126": 2.93, "La113–C127": 2.94, "La113–C128": 3.0}, "angles_deg": {"O105–H109–C124": 166, "La113–C124–H109": 57, "H109–O105–La113": 79, "C124–La113–O105": 57, "C125–La113–O105": 74, "C126–La113–O105": 100, "C127–La113–O105": 102, "C128–La113–O105": 77}, "imaginary_wavenumber_per_cm": 1078, "bonded_neighbours_Å": {"O105": "Si81 1.60, La113 2.41", "H109": "C124 1.34, La113 2.51", "La113": "O105 2.41, H109 2.51, 15 C at 2.79 to 3.00", "C124": "H129 1.09, H109 1.34, C128 1.45, C125 1.45, La113 2.98", "C125": "H130 1.08, C126 1.38, C124 1.45, La113 2.98", "C126": "H131 1.08, C125 1.38, C127 1.44, La113 2.93", "C127": "H132 1.08, C128 1.38, C126 1.44, La113 2.94", "C128": "H133 1.08, C127 1.38, C124 1.45, La113 3.00"}, "gap_eV": {"r²SCAN+rVV10": 3.34, "HSE06-D3(BJ)": 4.07}, "dipole_e_Å": 0.47}, {"state": "the path's end", "is": "a minimum", "energy_eV": -1.33, "lengths_Å": {"H109–C124": 1.1, "La113–O105": 2.23, "O105–H109": 2.31, "La113–C124": 3.27, "La113–C125": 3.2, "La113–C126": 3.12, "La113–C127": 3.11, "La113–C128": 3.19}, "bonded_neighbours_Å": {"O105": "Si81 1.58, La113 2.23", "H109": "C124 1.10", "La113": "O105 2.23, 14 C at 2.79 to 3.20", "C124": "H129 1.10, H109 1.10, C128 1.49, C125 1.49", "C125": "H130 1.08, C126 1.36, C124 1.49, La113 3.20", "C126": "H131 1.08, C125 1.36, C127 1.46, La113 3.12", "C127": "H132 1.08, C128 1.36, C126 1.46, La113 3.11", "C128": "H133 1.08, C127 1.36, C124 1.49, La113 3.19"}, "gap_eV": {"r²SCAN+rVV10": 2.66, "HSE06-D3(BJ)": 3.44}, "dipole_e_Å": 0.79}, {"state": "the surface after the step", "is": "a minimum", "lengths_Å": {"La113–O105": 2.18}, "bonded_neighbours_Å": {"O105": "Si81 1.59, La113 2.18", "La113": "O105 2.18, 10 C at 2.76 to 2.87"}, "gap_eV": {"r²SCAN+rVV10": 3.94, "HSE06-D3(BJ)": 4.46}, "band_edges_from_the_vacuum_eV": {"r²SCAN+rVV10": {"highest_filled": -5.58, "lowest_empty": -1.65}, "HSE06-D3(BJ)": {"highest_filled": -5.98, "lowest_empty": -1.53}}, "dipole_e_Å": 0.71}, {"state": "the leaving gas", "is": "a molecule of C₅H₆", "lengths_Å": {"H109–C124": 1.1}, "bonded_neighbours_Å": {"H109": "C124 1.10", "C124": "H129 1.10, H109 1.10, C125 1.49, C128 1.50", "C125": "H130 1.08, C126 1.35, C124 1.49", "C126": "H131 1.08, C125 1.35, C127 1.46", "C127": "H132 1.08, C128 1.35, C126 1.46", "C128": "H133 1.08, C127 1.35, C124 1.50"}, "hirshfeld_charges_e": {"H109": 0.06, "C124": -0.07, "C125": -0.05, "C126": -0.06, "C127": -0.06, "C128": -0.05}, "homo_lumo_gap_eV": {"r²SCAN+rVV10": 4.14, "HSE06-D3(BJ)": 4.99}}]}, "structures": {"about": "Positions in Å of the reacting groups and the atoms that hold them, with the vacuum along +z. The slab is periodic in its plane, so two bonded atoms may be printed a cell apart. The minima and saddles are r²SCAN+rVV10's.", "the path's start": "Si81 5.08 12.21 12.73; O105 5.06 11.50 14.22; H109 4.77 10.58 14.26; La113 5.81 12.32 16.61; C114 7.94 13.82 15.52; C115 8.27 12.47 15.20; C116 8.65 11.82 16.39; C117 8.53 12.74 17.45; C118 8.11 13.98 16.92; H119 7.57 14.58 14.84; H120 8.23 12.02 14.21; H121 8.95 10.78 16.46; H122 8.76 12.54 18.49; H123 7.94 14.89 17.48; C124 4.66 9.69 16.77; C125 6.05 9.51 16.94; C126 6.41 10.07 18.19; C127 5.24 10.61 18.77; C128 4.16 10.37 17.90; H129 4.06 9.33 15.94; H130 6.74 9.03 16.25; H131 7.40 10.08 18.61; H132 5.18 11.09 19.74; H133 3.13 10.64 18.07; C134 3.52 13.65 17.62; C135 4.54 14.61 17.77; C136 4.91 15.06 16.48; C137 4.14 14.35 15.53; C138 3.27 13.47 16.24; H139 3.02 13.13 18.43; H140 4.94 14.98 18.70; H141 5.65 15.82 16.25; H142 4.20 14.48 14.46; H143 2.59 12.75 15.81", "the saddle": "Si81 5.07 12.26 12.83; O105 5.02 11.69 14.32; H109 4.57 10.75 15.10; La113 5.73 12.52 16.46; C114 8.08 13.73 15.59; C115 8.27 12.37 15.23; C116 8.47 11.63 16.41; C117 8.40 12.52 17.50; C118 8.18 13.82 17.00; H119 7.86 14.55 14.92; H120 8.24 11.97 14.22; H121 8.64 10.56 16.45; H122 8.54 12.25 18.55; H123 8.08 14.72 17.59; C124 4.31 9.91 16.12; C125 5.59 9.54 16.70; C126 5.63 10.02 18.00; C127 4.38 10.65 18.30; C128 3.57 10.57 17.18; H129 3.83 9.27 15.39; H130 6.39 9.03 16.19; H131 6.47 9.94 18.68; H132 4.11 11.11 19.24; H133 2.56 10.93 17.08; C134 3.73 14.09 17.68; C135 4.86 14.94 17.67; C136 5.13 15.30 16.33; C137 4.18 14.66 15.51; C138 3.32 13.91 16.34; H139 3.27 13.65 18.55; H140 5.40 15.29 18.54; H141 5.91 15.97 15.99; H142 4.14 14.73 14.43; H143 2.52 13.25 16.01", "the path's end": "Si81 5.08 12.27 12.84; O105 5.02 11.64 14.29; H109 4.04 9.88 15.42; La113 5.66 12.27 16.33; C114 8.05 13.53 15.65; C115 8.24 12.21 15.17; C116 8.40 11.35 16.28; C117 8.31 12.14 17.45; C118 8.11 13.49 17.07; H119 7.85 14.41 15.05; H120 8.23 11.90 14.13; H121 8.56 10.29 16.23; H122 8.42 11.79 18.47; H123 8.00 14.33 17.73; C124 4.09 9.39 16.41; C125 5.49 9.11 16.86; C126 5.69 9.68 18.07; C127 4.47 10.36 18.49; C128 3.53 10.22 17.52; H129 3.53 8.46 16.26; H130 6.20 8.53 16.29; H131 6.60 9.62 18.66; H132 4.35 10.90 19.42; H133 2.52 10.61 17.53; C134 3.63 13.73 17.69; C135 4.76 14.57 17.77; C136 5.05 15.04 16.46; C137 4.10 14.47 15.58; C138 3.22 13.66 16.34; H139 3.15 13.24 18.53; H140 5.30 14.84 18.67; H141 5.85 15.71 16.18; H142 4.08 14.62 14.51; H143 2.42 13.04 15.95"}, "notes_on_the_results": {"doubts": ["This path's product lies 0.7 eV above the lowest that was found in r²SCAN+rVV10, so the rise to it is this path's alone, and the step's may be far lower."]}, "run_times": ["search for the step's paths with the learned potential PET-MAD and D3(BJ) (143 atoms): 6,394 s on 16 vCPUs (AMD EPYC).", "first guesses at the step's saddles with the learned potential PET-MAD and D3(BJ) (143 atoms): 854 s on 16 vCPUs (AMD EPYC).", "searches for saddles and their ends with a learned potential, and not DFT, 3 runs (143 atoms): 24 to 337 s each on one shared H100.", "relaxations with a learned potential, and not DFT, 2 runs (132 to 143 atoms): 57 s each on one shared H100.", "checks of the proposed structures with the learned potential PET-MAD and D3(BJ), 2 runs (143 atoms): 72 to 481 s each on 8 vCPUs (AMD EPYC).", "search for the lowest product with the learned potential PET-MAD and D3(BJ) (143 atoms): 735 s on 16 vCPUs (AMD EPYC).", "single points of a molecule or a capped cluster in HSE06-D3(BJ), ωB97M-V, r²SCAN+rVV10, in a triple-zeta basis, in PySCF, 2 runs (6 to 11 atoms): 34 to 53 s each on 8 vCPUs (AMD EPYC).", "single points of a molecule or a capped cluster in HSE06-D3(BJ), ωB97M-V, r²SCAN+rVV10, in a triple-zeta basis, in PySCF, 2 runs (26 to 31 atoms): 347 to 423 s each on 16 vCPUs (AMD EPYC).", "single points of a molecule or a capped cluster in HSE06-D3(BJ), ωB97M-V, r²SCAN+rVV10, in a triple-zeta basis, in PySCF, 3 runs (37 atoms): 362 to 389 s each on 32 vCPUs (Intel Xeon)."]}